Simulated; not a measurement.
{"series": "the passivants of one O vacancy (at O48, a vacancy of O) in a stack of amorphous HfO₂ on amorphous Al₂O₃, by the passivant", "what_changes": "the passivant", "about": "These values are gathered from the members' own records, and the series may have further members that aren't given here. A pair of members is compared in the methods that have both. The methods disagree on it if two put it in opposite orders, each by more than any stated margin, and it's otherwise too close to tell if one is within that margin. Signs are counted likewise. A percentage is null where the mean size is within the margin. Agreement between methods doesn't show that they're right.", "quantities": [{"quantity": "the binding energy against the free atoms or radicals, in eV, with the Fermi level at mid-gap in amorphous HfO₂", "methods_and_checks": ["Plane-wave PAW DFT, with waves that fade out about a cutoff of 510 eV and end at 561, the one k-point (¼, ¼, ¼) and 0.01 eV of Gaussian smearing. The meta-GGA r²SCAN and the screened hybrid HSE06 each relaxed all the atoms, at a fixed lattice. The learned potential PET-MAD proposed the forms. Each defect is in its lowest held charge, and a group such as OH is whole unless a note says otherwise. A layer's band edges are calculated apart, in the same functional on a k-mesh, and lined up by the potential at its inner atoms. They are the bulk material's, and lack a thin layer's confinement, though a monolayer's are those of the lone sheet. A crystal's have r²SCAN's shift from spin–orbit coupling, which nothing else has, and a glass's lie in the tails of its bands. Against 10 measured activation energies of H₂'s reaction with dangling bonds and of the H's loss, with zero-point terms, HSE06 was 0.35 eV off on average (16% of their size). That missed our marks, but beat predicting no change between like cases. The others' mean misses were: HISS 0.36 eV (17%), r²SCAN 0.39 eV (18%). At the Si and Ge of a channel, its barriers counted from H₂ in the gas were on average 0.33 eV too low (21%), and its energies to free an H atom 0.48 eV too high (18%). Some of the measured barriers count from H₂ dissolved in the oxide, which could move that first error by 0.1 eV (6%) either way. Those are all in Si, SiGe, SiC or SiO₂, and no other material's, passivant's or step's energy was checked. r²SCAN's anharmonic X–H stretches were on average 2.6% from 12 measured ones, some of them on free surfaces. That failed our check, as it did no better between like cases than predicting no change. Against 10 measured levels of dangling bonds at Si and SiC under SiO₂, HSE06 was 0.58 eV off on average (28% of the gap). That failed our check, as it did no better between like cases than predicting no change. On Si its +1/0 levels were on average 0.31 eV too low (28%), and its 0/−1 levels 0.13 eV too high (12%). On SiC those of a C adatom over a second-layer C, which may not be the measured centre, were 2.01 eV too high (62%). Against 46 measured levels of main-group defects in bulk crystals, placed in the middle of such stacks' channels, HSE06 gave a value for 43, and was 0.13 eV off on average (7% of the gap). That missed our marks, but beat predicting no change between like cases. Against 24 measured levels of transition metals placed likewise, HSE06 was 0.18 eV off on average (13% of the gap). That passed our check. Against 9 measured levels in insulators, which are less surely assigned, HSE06 gave a value for 7, and was 0.54 eV off on average (8% of the insulator's calculated gap), mostly too low. That missed our marks, but beat predicting no change between like cases. Against 36 measured valence offsets at insulators, HSE06 was 0.73 eV off on average (36% of their size), mostly too low. That missed our marks, but beat predicting no change between like cases. HSE06's isotropic hyperfine couplings were a median of 22% from 9 measured ones. That missed our marks, but beat predicting no change between like cases. For amorphous HfO₂ on amorphous Al₂O₃, the HSE06 barrier for electrons from amorphous HfO₂ into amorphous Al₂O₃, as a mean over its interfaces, is 0.35 eV (126%) under the difference of their measured barriers on Si, and has the opposite sign, so which side's band edge is the higher is probably wrong here."], "members": [{"member": "F", "note": "At mid-gap HSE06 has the charge +2 when bare, and +1 with the passivant. Bare: In HSE06's charge +2 every held start rebonded, so that the defect left the site at which it was made, or spread into the glass. A level to a charge that stayed includes that rearrangement, which needn't be undone when the carrier returns. With the passivant: In r²SCAN charge +1 lies 0.22 eV lower, by its relaxation alone, once the defect has moved to a site nearby, which isn't counted here.", "HSE06": 4.24, "HISS": 4.17, "r²SCAN": 4.86}, {"member": "H", "note": "At mid-gap HSE06 has the charge +2 when bare, and +3 with the passivant. In HSE06's charge +3 the passivant has left the vacancy's neighbours, and bonds only to O50. The vacancy has itself moved or spread, so that charge's energies and levels include a rearrangement, which the bare defect's may lack. In HSE06's charge +2 the passivant has left the vacancy's neighbours, and bonds only to O210. The vacancy has itself moved or spread, so that charge's energies and levels include a rearrangement, which the bare defect's may lack. Bare: In HSE06's charge +2 every held start rebonded, so that the defect left the site at which it was made, or spread into the glass. A level to a charge that stayed includes that rearrangement, which needn't be undone when the carrier returns. With the passivant: In r²SCAN charge +3 lies 1.12 eV lower, by its relaxation alone, once the defect has moved to a site nearby, which isn't counted here. With the passivant: In r²SCAN charge +2 lies 0.97 eV lower, by its relaxation alone, once the defect has moved to a site nearby, which isn't counted here. With the passivant: In HSE06 these atoms have left their sites in the clean stack, by up to 1.9 Å: in charge +3 and +2, O210. The energies and levels of such a charge include that rearrangement.", "r²SCAN": 1.38}]}, {"quantity": "the energy that passivation takes up, in eV, with atoms exchanged with their elements and the Fermi level at mid-gap in amorphous HfO₂", "methods_and_checks": ["Plane-wave PAW DFT, with waves that fade out about a cutoff of 510 eV and end at 561, the one k-point (¼, ¼, ¼) and 0.01 eV of Gaussian smearing. The meta-GGA r²SCAN and the screened hybrid HSE06 each relaxed all the atoms, at a fixed lattice. The learned potential PET-MAD proposed the forms. Each defect is in its lowest held charge, and a group such as OH is whole unless a note says otherwise. A layer's band edges are calculated apart, in the same functional on a k-mesh, and lined up by the potential at its inner atoms. They are the bulk material's, and lack a thin layer's confinement, though a monolayer's are those of the lone sheet. A crystal's have r²SCAN's shift from spin–orbit coupling, which nothing else has, and a glass's lie in the tails of its bands. Against 10 measured activation energies of H₂'s reaction with dangling bonds and of the H's loss, with zero-point terms, HSE06 was 0.35 eV off on average (16% of their size). That missed our marks, but beat predicting no change between like cases. The others' mean misses were: HISS 0.36 eV (17%), r²SCAN 0.39 eV (18%). At the Si and Ge of a channel, its barriers counted from H₂ in the gas were on average 0.33 eV too low (21%), and its energies to free an H atom 0.48 eV too high (18%). Some of the measured barriers count from H₂ dissolved in the oxide, which could move that first error by 0.1 eV (6%) either way. Those are all in Si, SiGe, SiC or SiO₂, and no other material's, passivant's or step's energy was checked. r²SCAN's anharmonic X–H stretches were on average 2.6% from 12 measured ones, some of them on free surfaces. That failed our check, as it did no better between like cases than predicting no change. Against 10 measured levels of dangling bonds at Si and SiC under SiO₂, HSE06 was 0.58 eV off on average (28% of the gap). That failed our check, as it did no better between like cases than predicting no change. On Si its +1/0 levels were on average 0.31 eV too low (28%), and its 0/−1 levels 0.13 eV too high (12%). On SiC those of a C adatom over a second-layer C, which may not be the measured centre, were 2.01 eV too high (62%). Against 46 measured levels of main-group defects in bulk crystals, placed in the middle of such stacks' channels, HSE06 gave a value for 43, and was 0.13 eV off on average (7% of the gap). That missed our marks, but beat predicting no change between like cases. Against 24 measured levels of transition metals placed likewise, HSE06 was 0.18 eV off on average (13% of the gap). That passed our check. Against 9 measured levels in insulators, which are less surely assigned, HSE06 gave a value for 7, and was 0.54 eV off on average (8% of the insulator's calculated gap), mostly too low. That missed our marks, but beat predicting no change between like cases. Against 36 measured valence offsets at insulators, HSE06 was 0.73 eV off on average (36% of their size), mostly too low. That missed our marks, but beat predicting no change between like cases. HSE06's isotropic hyperfine couplings were a median of 22% from 9 measured ones. That missed our marks, but beat predicting no change between like cases. For amorphous HfO₂ on amorphous Al₂O₃, the HSE06 barrier for electrons from amorphous HfO₂ into amorphous Al₂O₃, as a mean over its interfaces, is 0.35 eV (126%) under the difference of their measured barriers on Si, and has the opposite sign, so which side's band edge is the higher is probably wrong here."], "members": [{"member": "F", "note": "At mid-gap HSE06 has the charge +2 when bare, and +1 with the passivant. Bare: In HSE06's charge +2 every held start rebonded, so that the defect left the site at which it was made, or spread into the glass. A level to a charge that stayed includes that rearrangement, which needn't be undone when the carrier returns. With the passivant: In r²SCAN charge +1 lies 0.22 eV lower, by its relaxation alone, once the defect has moved to a site nearby, which isn't counted here.", "HSE06": -3.46, "HISS": -3.52, "r²SCAN": -4.01}, {"member": "H", "note": "At mid-gap HSE06 has the charge +2 when bare, and +3 with the passivant. In HSE06's charge +3 the passivant has left the vacancy's neighbours, and bonds only to O50. The vacancy has itself moved or spread, so that charge's energies and levels include a rearrangement, which the bare defect's may lack. In HSE06's charge +2 the passivant has left the vacancy's neighbours, and bonds only to O210. The vacancy has itself moved or spread, so that charge's energies and levels include a rearrangement, which the bare defect's may lack. Bare: In HSE06's charge +2 every held start rebonded, so that the defect left the site at which it was made, or spread into the glass. A level to a charge that stayed includes that rearrangement, which needn't be undone when the carrier returns. With the passivant: In r²SCAN charge +3 lies 1.12 eV lower, by its relaxation alone, once the defect has moved to a site nearby, which isn't counted here. With the passivant: In r²SCAN charge +2 lies 0.97 eV lower, by its relaxation alone, once the defect has moved to a site nearby, which isn't counted here. With the passivant: In HSE06 these atoms have left their sites in the clean stack, by up to 1.9 Å: in charge +3 and +2, O210. The energies and levels of such a charge include that rearrangement.", "HSE06": 1.13, "r²SCAN": 0.95}]}, {"quantity": "the level +1/0 with the passivant, in eV over the valence edge of amorphous HfO₂", "methods_and_checks": ["Plane-wave PAW DFT, with waves that fade out about a cutoff of 510 eV and end at 561, the one k-point (¼, ¼, ¼) and 0.01 eV of Gaussian smearing. The meta-GGA r²SCAN and the screened hybrid HSE06 each relaxed all the atoms, at a fixed lattice. The learned potential PET-MAD proposed the forms. Each defect is in its lowest held charge, and a group such as OH is whole unless a note says otherwise. A layer's band edges are calculated apart, in the same functional on a k-mesh, and lined up by the potential at its inner atoms. They are the bulk material's, and lack a thin layer's confinement, though a monolayer's are those of the lone sheet. A crystal's have r²SCAN's shift from spin–orbit coupling, which nothing else has, and a glass's lie in the tails of its bands. Against 10 measured activation energies of H₂'s reaction with dangling bonds and of the H's loss, with zero-point terms, HSE06 was 0.35 eV off on average (16% of their size). That missed our marks, but beat predicting no change between like cases. The others' mean misses were: HISS 0.36 eV (17%), r²SCAN 0.39 eV (18%). At the Si and Ge of a channel, its barriers counted from H₂ in the gas were on average 0.33 eV too low (21%), and its energies to free an H atom 0.48 eV too high (18%). Some of the measured barriers count from H₂ dissolved in the oxide, which could move that first error by 0.1 eV (6%) either way. Those are all in Si, SiGe, SiC or SiO₂, and no other material's, passivant's or step's energy was checked. r²SCAN's anharmonic X–H stretches were on average 2.6% from 12 measured ones, some of them on free surfaces. That failed our check, as it did no better between like cases than predicting no change. Against 10 measured levels of dangling bonds at Si and SiC under SiO₂, HSE06 was 0.58 eV off on average (28% of the gap). That failed our check, as it did no better between like cases than predicting no change. On Si its +1/0 levels were on average 0.31 eV too low (28%), and its 0/−1 levels 0.13 eV too high (12%). On SiC those of a C adatom over a second-layer C, which may not be the measured centre, were 2.01 eV too high (62%). Against 46 measured levels of main-group defects in bulk crystals, placed in the middle of such stacks' channels, HSE06 gave a value for 43, and was 0.13 eV off on average (7% of the gap). That missed our marks, but beat predicting no change between like cases. Against 24 measured levels of transition metals placed likewise, HSE06 was 0.18 eV off on average (13% of the gap). That passed our check. Against 9 measured levels in insulators, which are less surely assigned, HSE06 gave a value for 7, and was 0.54 eV off on average (8% of the insulator's calculated gap), mostly too low. That missed our marks, but beat predicting no change between like cases. Against 36 measured valence offsets at insulators, HSE06 was 0.73 eV off on average (36% of their size), mostly too low. That missed our marks, but beat predicting no change between like cases. HSE06's isotropic hyperfine couplings were a median of 22% from 9 measured ones. That missed our marks, but beat predicting no change between like cases. For amorphous HfO₂ on amorphous Al₂O₃, the HSE06 barrier for electrons from amorphous HfO₂ into amorphous Al₂O₃, as a mean over its interfaces, is 0.35 eV (126%) under the difference of their measured barriers on Si, and has the opposite sign, so which side's band edge is the higher is probably wrong here."], "members": [{"member": "F", "note": "In HSE06 these two charges are never the lowest together. Bare: In HSE06's charge +2 every held start rebonded, so that the defect left the site at which it was made, or spread into the glass. A level to a charge that stayed includes that rearrangement, which needn't be undone when the carrier returns. With the passivant: In r²SCAN charge +1 lies 0.22 eV lower, by its relaxation alone, once the defect has moved to a site nearby, which isn't counted here.", "HSE06": 4.49, "HISS": 5.13, "r²SCAN": 3.65}, {"member": "H", "note": "In HSE06 these two charges are never the lowest together. In HSE06's charge +3 the passivant has left the vacancy's neighbours, and bonds only to O50. The vacancy has itself moved or spread, so that charge's energies and levels include a rearrangement, which the bare defect's may lack. In HSE06's charge +2 the passivant has left the vacancy's neighbours, and bonds only to O210. The vacancy has itself moved or spread, so that charge's energies and levels include a rearrangement, which the bare defect's may lack. Bare: In HSE06's charge +2 every held start rebonded, so that the defect left the site at which it was made, or spread into the glass. A level to a charge that stayed includes that rearrangement, which needn't be undone when the carrier returns. With the passivant: In r²SCAN charge +3 lies 1.12 eV lower, by its relaxation alone, once the defect has moved to a site nearby, which isn't counted here. With the passivant: In r²SCAN charge +2 lies 0.97 eV lower, by its relaxation alone, once the defect has moved to a site nearby, which isn't counted here. With the passivant: In HSE06 these atoms have left their sites in the clean stack, by up to 1.9 Å: in charge +3 and +2, O210. The energies and levels of such a charge include that rearrangement.", "HSE06": 4.41, "HISS": 5.02, "r²SCAN": 3.52}], "agreement": {"margin": 0.05, "HISS against HSE06": {"on_each_member's_sign": {"agree": 2, "disagree": 0}, "on_each_pair's_order": {"agree": 1, "disagree": 0}, "mean_difference": 0.625, "mean_absolute_difference_as_percent_of_the_mean_size": 14.0, "mean_absolute_difference_in_changes_between_members_as_percent_of_their_mean_size": 37.5}, "r²SCAN against HSE06": {"on_each_member's_sign": {"agree": 2, "disagree": 0}, "on_each_pair's_order": {"agree": 1, "disagree": 0}, "mean_difference": -0.865, "mean_absolute_difference_as_percent_of_the_mean_size": 19.4, "mean_absolute_difference_in_changes_between_members_as_percent_of_their_mean_size": 62.5}}}, {"quantity": "the level +1/−1 with the passivant, in eV over the valence edge of amorphous HfO₂", "methods_and_checks": ["Plane-wave PAW DFT, with waves that fade out about a cutoff of 510 eV and end at 561, the one k-point (¼, ¼, ¼) and 0.01 eV of Gaussian smearing. The meta-GGA r²SCAN and the screened hybrid HSE06 each relaxed all the atoms, at a fixed lattice. The learned potential PET-MAD proposed the forms. Each defect is in its lowest held charge, and a group such as OH is whole unless a note says otherwise. A layer's band edges are calculated apart, in the same functional on a k-mesh, and lined up by the potential at its inner atoms. They are the bulk material's, and lack a thin layer's confinement, though a monolayer's are those of the lone sheet. A crystal's have r²SCAN's shift from spin–orbit coupling, which nothing else has, and a glass's lie in the tails of its bands. Against 10 measured activation energies of H₂'s reaction with dangling bonds and of the H's loss, with zero-point terms, HSE06 was 0.35 eV off on average (16% of their size). That missed our marks, but beat predicting no change between like cases. The others' mean misses were: HISS 0.36 eV (17%), r²SCAN 0.39 eV (18%). At the Si and Ge of a channel, its barriers counted from H₂ in the gas were on average 0.33 eV too low (21%), and its energies to free an H atom 0.48 eV too high (18%). Some of the measured barriers count from H₂ dissolved in the oxide, which could move that first error by 0.1 eV (6%) either way. Those are all in Si, SiGe, SiC or SiO₂, and no other material's, passivant's or step's energy was checked. r²SCAN's anharmonic X–H stretches were on average 2.6% from 12 measured ones, some of them on free surfaces. That failed our check, as it did no better between like cases than predicting no change. Against 10 measured levels of dangling bonds at Si and SiC under SiO₂, HSE06 was 0.58 eV off on average (28% of the gap). That failed our check, as it did no better between like cases than predicting no change. On Si its +1/0 levels were on average 0.31 eV too low (28%), and its 0/−1 levels 0.13 eV too high (12%). On SiC those of a C adatom over a second-layer C, which may not be the measured centre, were 2.01 eV too high (62%). Against 46 measured levels of main-group defects in bulk crystals, placed in the middle of such stacks' channels, HSE06 gave a value for 43, and was 0.13 eV off on average (7% of the gap). That missed our marks, but beat predicting no change between like cases. Against 24 measured levels of transition metals placed likewise, HSE06 was 0.18 eV off on average (13% of the gap). That passed our check. Against 9 measured levels in insulators, which are less surely assigned, HSE06 gave a value for 7, and was 0.54 eV off on average (8% of the insulator's calculated gap), mostly too low. That missed our marks, but beat predicting no change between like cases. Against 36 measured valence offsets at insulators, HSE06 was 0.73 eV off on average (36% of their size), mostly too low. That missed our marks, but beat predicting no change between like cases. HSE06's isotropic hyperfine couplings were a median of 22% from 9 measured ones. That missed our marks, but beat predicting no change between like cases. For amorphous HfO₂ on amorphous Al₂O₃, the HSE06 barrier for electrons from amorphous HfO₂ into amorphous Al₂O₃, as a mean over its interfaces, is 0.35 eV (126%) under the difference of their measured barriers on Si, and has the opposite sign, so which side's band edge is the higher is probably wrong here."], "members": [{"member": "F", "note": "Bare: In HSE06's charge +2 every held start rebonded, so that the defect left the site at which it was made, or spread into the glass. A level to a charge that stayed includes that rearrangement, which needn't be undone when the carrier returns. With the passivant: In r²SCAN charge +1 lies 0.22 eV lower, by its relaxation alone, once the defect has moved to a site nearby, which isn't counted here.", "HSE06": 4.46, "HISS": 5.13, "TASK": 4.07, "r²SCAN": 3.65}, {"member": "H", "note": "In HSE06's charge +3 the passivant has left the vacancy's neighbours, and bonds only to O50. The vacancy has itself moved or spread, so that charge's energies and levels include a rearrangement, which the bare defect's may lack. In HSE06's charge +2 the passivant has left the vacancy's neighbours, and bonds only to O210. The vacancy has itself moved or spread, so that charge's energies and levels include a rearrangement, which the bare defect's may lack. Bare: In HSE06's charge +2 every held start rebonded, so that the defect left the site at which it was made, or spread into the glass. A level to a charge that stayed includes that rearrangement, which needn't be undone when the carrier returns. With the passivant: In r²SCAN charge +3 lies 1.12 eV lower, by its relaxation alone, once the defect has moved to a site nearby, which isn't counted here. With the passivant: In r²SCAN charge +2 lies 0.97 eV lower, by its relaxation alone, once the defect has moved to a site nearby, which isn't counted here. With the passivant: In HSE06 these atoms have left their sites in the clean stack, by up to 1.9 Å: in charge +3 and +2, O210. The energies and levels of such a charge include that rearrangement.", "HSE06": 4.3, "HISS": 4.95, "TASK": 3.9, "r²SCAN": 3.48}], "agreement": {"margin": 0.05, "HISS against HSE06": {"on_each_member's_sign": {"agree": 2, "disagree": 0}, "on_each_pair's_order": {"agree": 1, "disagree": 0}, "mean_difference": 0.66, "mean_absolute_difference_as_percent_of_the_mean_size": 15.1, "mean_absolute_difference_in_changes_between_members_as_percent_of_their_mean_size": 12.5}, "TASK against HSE06": {"on_each_member's_sign": {"agree": 2, "disagree": 0}, "on_each_pair's_order": {"agree": 1, "disagree": 0}, "mean_difference": -0.395, "mean_absolute_difference_as_percent_of_the_mean_size": 9.0, "mean_absolute_difference_in_changes_between_members_as_percent_of_their_mean_size": 6.3}, "r²SCAN against HSE06": {"on_each_member's_sign": {"agree": 2, "disagree": 0}, "on_each_pair's_order": {"agree": 1, "disagree": 0}, "mean_difference": -0.815, "mean_absolute_difference_as_percent_of_the_mean_size": 18.6, "mean_absolute_difference_in_changes_between_members_as_percent_of_their_mean_size": 6.2}}}, {"quantity": "the level 0/−1 with the passivant, in eV over the valence edge of amorphous HfO₂", "methods_and_checks": ["Plane-wave PAW DFT, with waves that fade out about a cutoff of 510 eV and end at 561, the one k-point (¼, ¼, ¼) and 0.01 eV of Gaussian smearing. The meta-GGA r²SCAN and the screened hybrid HSE06 each relaxed all the atoms, at a fixed lattice. The learned potential PET-MAD proposed the forms. Each defect is in its lowest held charge, and a group such as OH is whole unless a note says otherwise. A layer's band edges are calculated apart, in the same functional on a k-mesh, and lined up by the potential at its inner atoms. They are the bulk material's, and lack a thin layer's confinement, though a monolayer's are those of the lone sheet. A crystal's have r²SCAN's shift from spin–orbit coupling, which nothing else has, and a glass's lie in the tails of its bands. Against 10 measured activation energies of H₂'s reaction with dangling bonds and of the H's loss, with zero-point terms, HSE06 was 0.35 eV off on average (16% of their size). That missed our marks, but beat predicting no change between like cases. The others' mean misses were: HISS 0.36 eV (17%), r²SCAN 0.39 eV (18%). At the Si and Ge of a channel, its barriers counted from H₂ in the gas were on average 0.33 eV too low (21%), and its energies to free an H atom 0.48 eV too high (18%). Some of the measured barriers count from H₂ dissolved in the oxide, which could move that first error by 0.1 eV (6%) either way. Those are all in Si, SiGe, SiC or SiO₂, and no other material's, passivant's or step's energy was checked. r²SCAN's anharmonic X–H stretches were on average 2.6% from 12 measured ones, some of them on free surfaces. That failed our check, as it did no better between like cases than predicting no change. Against 10 measured levels of dangling bonds at Si and SiC under SiO₂, HSE06 was 0.58 eV off on average (28% of the gap). That failed our check, as it did no better between like cases than predicting no change. On Si its +1/0 levels were on average 0.31 eV too low (28%), and its 0/−1 levels 0.13 eV too high (12%). On SiC those of a C adatom over a second-layer C, which may not be the measured centre, were 2.01 eV too high (62%). Against 46 measured levels of main-group defects in bulk crystals, placed in the middle of such stacks' channels, HSE06 gave a value for 43, and was 0.13 eV off on average (7% of the gap). That missed our marks, but beat predicting no change between like cases. Against 24 measured levels of transition metals placed likewise, HSE06 was 0.18 eV off on average (13% of the gap). That passed our check. Against 9 measured levels in insulators, which are less surely assigned, HSE06 gave a value for 7, and was 0.54 eV off on average (8% of the insulator's calculated gap), mostly too low. That missed our marks, but beat predicting no change between like cases. Against 36 measured valence offsets at insulators, HSE06 was 0.73 eV off on average (36% of their size), mostly too low. That missed our marks, but beat predicting no change between like cases. HSE06's isotropic hyperfine couplings were a median of 22% from 9 measured ones. That missed our marks, but beat predicting no change between like cases. For amorphous HfO₂ on amorphous Al₂O₃, the HSE06 barrier for electrons from amorphous HfO₂ into amorphous Al₂O₃, as a mean over its interfaces, is 0.35 eV (126%) under the difference of their measured barriers on Si, and has the opposite sign, so which side's band edge is the higher is probably wrong here."], "members": [{"member": "F", "note": "In HSE06 these two charges are never the lowest together. Bare: In HSE06's charge +2 every held start rebonded, so that the defect left the site at which it was made, or spread into the glass. A level to a charge that stayed includes that rearrangement, which needn't be undone when the carrier returns. With the passivant: In r²SCAN charge +1 lies 0.22 eV lower, by its relaxation alone, once the defect has moved to a site nearby, which isn't counted here.", "HSE06": 4.43, "HISS": 5.13, "r²SCAN": 3.64}, {"member": "H", "note": "In HSE06 these two charges are never the lowest together. In HSE06's charge +3 the passivant has left the vacancy's neighbours, and bonds only to O50. The vacancy has itself moved or spread, so that charge's energies and levels include a rearrangement, which the bare defect's may lack. In HSE06's charge +2 the passivant has left the vacancy's neighbours, and bonds only to O210. The vacancy has itself moved or spread, so that charge's energies and levels include a rearrangement, which the bare defect's may lack. Bare: In HSE06's charge +2 every held start rebonded, so that the defect left the site at which it was made, or spread into the glass. A level to a charge that stayed includes that rearrangement, which needn't be undone when the carrier returns. With the passivant: In r²SCAN charge +3 lies 1.12 eV lower, by its relaxation alone, once the defect has moved to a site nearby, which isn't counted here. With the passivant: In r²SCAN charge +2 lies 0.97 eV lower, by its relaxation alone, once the defect has moved to a site nearby, which isn't counted here. With the passivant: In HSE06 these atoms have left their sites in the clean stack, by up to 1.9 Å: in charge +3 and +2, O210. The energies and levels of such a charge include that rearrangement.", "HSE06": 4.19, "HISS": 4.88, "r²SCAN": 3.45}], "agreement": {"margin": 0.05, "HISS against HSE06": {"on_each_member's_sign": {"agree": 2, "disagree": 0}, "on_each_pair's_order": {"agree": 1, "disagree": 0}, "mean_difference": 0.695, "mean_absolute_difference_as_percent_of_the_mean_size": 16.1, "mean_absolute_difference_in_changes_between_members_as_percent_of_their_mean_size": 4.2}, "r²SCAN against HSE06": {"on_each_member's_sign": {"agree": 2, "disagree": 0}, "on_each_pair's_order": {"agree": 1, "disagree": 0}, "mean_difference": -0.765, "mean_absolute_difference_as_percent_of_the_mean_size": 17.7, "mean_absolute_difference_in_changes_between_members_as_percent_of_their_mean_size": 20.8}}}]}